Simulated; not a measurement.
{"material": "amorphous Si₀.₆Sr₀.₄O₁.₆ on GaN", "family": "amorphous insulators on GaN and silicon carbide", "design": {"channel": "GaN", "host": "Si", "guest": "Sr", "share": 0.4, "nitrogen": 0}, "what": "one periodic stack of amorphous Si₀.₆Sr₀.₄O₁.₆ and GaN(0001), with two interfaces", "formula": "Ga120Sr18H18N120O81Si27", "method": "Quenched from the melt with the learned potential PET-MAD, and partly relaxed in r²SCAN with the channel's inner planes held. The barriers use this stack's line-up, HSE06 edges for the channel, and dielectric-dependent PBE0 edges for the vibrating glass. The channel is two mirrored halves, whose backs are capped with hydrogen and face each other across a gap.", "check_against_measurements": {"summary": "Barriers for holes were compared with 18 photoemission values from three groups, mostly of simple oxides on GaN. A change of insulator within one group's values was 0.63 eV off, against 1.03 eV for predicting no change, but among the metal oxides alone it was hardly better than predicting no change. Barriers for electrons failed the same check (1.6 eV off, no better than no change), and oxynitrides, the interface's own dipole and the other properties are unchecked.", "properties": {"barrier for holes": {"bar": "missed, with an error in a change of 0.63 eV, where 0.5 was allowed and predicting no change gives 1.03", "least_change_taken_as_resolved": "0.65 eV"}}, "failed": {"barrier for electrons": "an error in a change of 1.63 eV, against a bar of 0.50 and 1.60 for predicting no change"}}, "known_limit": "Against 12 measured cases on GaN and SiC, ten of this method's conduction edges were within about 0.8 eV, as often high as low. MgO's was about 3 eV too low, and that of an oxide of Al and Ti 1.5 eV too high. So a change in the barrier for electrons between insulators was no better than predicting none.", "caveats": ["By our own rule, a cell is partly crystallised if its cations' strongest Bragg peak is over half a perfect crystal's. Glassy ones have 0.15 to 0.4 of it, and some lie between.", "The hybrid's gaps of these glasses can miss those of real films by about 2 eV either way. Silica's is 9.9 eV against a measured 8.9 (Afanas'ev and Stesmans, 2000), and MgO's barriers on GaN are 2.3 eV for holes and 0.1 for electrons, against a measured 1.2 and 2.8 (Supardan and colleagues, 2019)."], "against_photoemission": "This very pair wasn't compared. In the check's SiO₂ on GaN, the barrier for holes is within 0.1 eV of the median of 2 series of measurements (whose values span 1.2 eV). This design may miss by another amount.", "quench_ps": 13.8, "partly_crystallised": false, "strongest_bragg_peak_of_the_cations": 0.264, "barriers_ev": {"electrons": 3.081, "holes": 1.481}, "r2scan_gap_at_one_k_point_ev": 2.041, "largest_force_left_ev_angstrom": 0.058, "structure_from_learned_potential": {"lattice_angstrom": [[9.567, 5.524, 0.0], [-9.567, 5.524, 0.0], [0.0, 0.0, 48.847]], "sites_fractional": [["Ga", 0.9975, 0.4996, 0.5742], ["Ga", 0.1627, 0.8367, 0.5727], ["Ga", 0.9969, 0.0009, 0.5761], ["Ga", 0.1665, 0.3346, 0.573], ["Ga", 0.3326, 0.6709, 0.5745], ["Ga", 0.3344, 0.1698, 0.5776], ["Ga", 0.5059, 0.5052, 0.5759], ["Ga", 0.667, 0.8382, 0.5719], ["Ga", 0.4971, 0.9972, 0.5764], ["Ga", 0.6687, 0.3416, 0.5767], ["Ga", 0.8349, 0.6715, 0.5726], ["Ga", 0.8355, 0.1712, 0.5705], ["N", 0.1645, 0.6679, 0.5617], ["N", 0.3355, 0.0047, 0.5623], ["N", 0.1672, 0.1662, 0.5627], ["N", 0.337, 0.504, 0.5628], ["N", 0.497, 0.8352, 0.5607], ["N", 0.5001, 0.3358, 0.5626], ["N", 0.6652, 0.67, 0.5606], ["N", 0.8358, 0.0046, 0.5595], ["N", 0.6631, 0.1695, 0.5636], ["N", 0.8331, 0.5011, 0.5608], ["N", 0.9971, 0.8386, 0.5601], ["N", 0.0023, 0.3368, 0.5593], ["Ga", 0.1662, 0.6665, 0.5214], ["Ga", 0.3343, 0.0016, 0.522], ["Ga", 0.1667, 0.1655, 0.5221], ["Ga", 0.3348, 0.501, 0.5218], ["Ga", 0.4994, 0.8339, 0.5211], ["Ga", 0.4998, 0.3334, 0.5223], ["Ga", 0.666, 0.6665, 0.521], ["Ga", 0.8346, 0.0002, 0.5204], ["Ga", 0.6649, 0.1671, 0.5219], ["Ga", 0.8331, 0.4995, 0.5213], ["Ga", 0.9992, 0.8344, 0.5208], ["Ga", 0.0008, 0.3343, 0.5202], ["N", 0.0, 0.5, 0.5081], ["N", 0.1667, 0.8333, 0.5081], ["N", 0.0, 0.0, 0.5081], ["N", 0.1667, 0.3333, 0.5081], ["N", 0.3333, 0.6667, 0.5081], ["N", 0.3333, 0.1667, 0.5081], ["N", 0.5, 0.5, 0.5081], ["N", 0.6667, 0.8333, 0.5081], ["N", 0.5, 0.0, 0.5081], ["N", 0.6667, 0.3333, 0.5081], ["N", 0.8333, 0.6667, 0.5081], ["N", 0.8333, 0.1667, 0.5081], ["Ga", 0.0, 0.5, 0.4681], ["Ga", 0.1667, 0.8333, 0.4681], ["Ga", 0.0, 0.0, 0.4681], ["Ga", 0.1667, 0.3333, 0.4681], ["Ga", 0.3333, 0.6667, 0.4681], ["Ga", 0.3333, 0.1667, 0.4681], ["Ga", 0.5, 0.5, 0.4681], ["Ga", 0.6667, 0.8333, 0.4681], ["Ga", 0.5, 0.0, 0.4681], ["Ga", 0.6667, 0.3333, 0.4681], ["Ga", 0.8333, 0.6667, 0.4681], ["Ga", 0.8333, 0.1667, 0.4681], ["N", 0.1667, 0.6667, 0.455], ["N", 0.3333, 1.0, 0.455], ["N", 0.1667, 0.1667, 0.455], ["N", 0.3333, 0.5, 0.455], ["N", 0.5, 0.8333, 0.455], ["N", 0.5, 0.3333, 0.455], ["N", 0.6667, 0.6667, 0.455], ["N", 0.8333, 1.0, 0.455], ["N", 0.6667, 0.1667, 0.455], ["N", 0.8333, 0.5, 0.455], ["N", 0.0, 0.8333, 0.455], ["N", 1.0, 0.3333, 0.455], ["Ga", 0.1667, 0.6667, 0.4149], ["Ga", 0.3333, 1.0, 0.4149], ["Ga", 0.1667, 0.1667, 0.4149], ["Ga", 0.3333, 0.5, 0.4149], ["Ga", 0.5, 0.8333, 0.4149], ["Ga", 0.5, 0.3333, 0.4149], ["Ga", 0.6667, 0.6667, 0.4149], ["Ga", 0.8333, 1.0, 0.4149], ["Ga", 0.6667, 0.1667, 0.4149], ["Ga", 0.8333, 0.5, 0.4149], ["Ga", 0.0, 0.8333, 0.4149], ["Ga", 1.0, 0.3333, 0.4149], ["N", 0.0, 0.5, 0.4018], ["N", 0.1667, 0.8333, 0.4018], ["N", 0.0, 0.0, 0.4018], ["N", 0.1667, 0.3333, 0.4018], ["N", 0.3333, 0.6667, 0.4018], ["N", 0.3333, 0.1667, 0.4018], ["N", 0.5, 0.5, 0.4018], ["N", 0.6667, 0.8333, 0.4018], ["N", 0.5, 0.0, 0.4018], ["N", 0.6667, 0.3333, 0.4018], ["N", 0.8333, 0.6667, 0.4018], ["N", 0.8333, 0.1667, 0.4018], ["Ga", 0.0, 0.5, 0.3617], ["Ga", 0.1667, 0.8333, 0.3617], ["Ga", 0.0, 0.0, 0.3617], ["Ga", 0.1667, 0.3333, 0.3617], ["Ga", 0.3333, 0.6667, 0.3617], ["Ga", 0.3333, 0.1667, 0.3617], ["Ga", 0.5, 0.5, 0.3617], ["Ga", 0.6667, 0.8333, 0.3617], ["Ga", 0.5, 0.0, 0.3617], ["Ga", 0.6667, 0.3333, 0.3617], ["Ga", 0.8333, 0.6667, 0.3617], ["Ga", 0.8333, 0.1667, 0.3617], ["N", 0.1667, 0.6667, 0.3486], ["N", 0.3333, 1.0, 0.3486], ["N", 0.1667, 0.1667, 0.3486], ["N", 0.3333, 0.5, 0.3486], ["N", 0.5, 0.8333, 0.3486], ["N", 0.5, 0.3333, 0.3486], ["N", 0.6667, 0.6667, 0.3486], ["N", 0.8333, 1.0, 0.3486], ["N", 0.6667, 0.1667, 0.3486], ["N", 0.8333, 0.5, 0.3486], ["N", 0.0, 0.8333, 0.3486], ["N", 1.0, 0.3333, 0.3486], ["H", 0.3333, 1.0, 0.3277], ["H", 0.1667, 0.1667, 0.3277], ["H", 0.3333, 0.5, 0.3277], ["H", 0.5, 0.8333, 0.3277], ["H", 0.6667, 0.6667, 0.3277], ["H", 0.6667, 0.1667, 0.3277], ["H", 0.8333, 0.5, 0.3277], ["H", 0.0, 0.8333, 0.3277], ["H", 1.0, 0.3333, 0.3277], ["Ga", 0.0029, 0.5035, 0.0006], ["Ga", 0.1692, 0.8365, 0.9992], ["Ga", 0.0033, 0.9977, 0.9973], ["Ga", 0.1653, 0.3331, 0.0009], ["Ga", 0.3386, 0.6689, 0.9996], ["Ga", 0.3365, 0.1681, 0.0014], ["Ga", 0.5038, 0.4963, 0.0005], ["Ga", 0.6674, 0.8379, 0.0006], ["Ga", 0.5006, 0.0008, 0.0012], ["Ga", 0.6688, 0.3324, 0.9997], ["Ga", 0.8286, 0.6699, 0.0004], ["Ga", 0.8349, 0.1679, 0.002], ["N", 0.1712, 0.6702, 0.0121], ["N", 0.3318, 0.9994, 0.0139], ["N", 0.1666, 0.1658, 0.0122], ["N", 0.3356, 0.4992, 0.012], ["N", 0.5, 0.8351, 0.014], ["N", 0.5035, 0.3331, 0.0144], ["N", 0.6619, 0.6685, 0.014], ["N", 0.8393, 0.0006, 0.0123], ["N", 0.6688, 0.1669, 0.0141], ["N", 0.8339, 0.5029, 0.0119], ["N", 0.0003, 0.8323, 0.0125], ["N", 0.0019, 0.3367, 0.0146], ["Ga", 0.1677, 0.6677, 0.0527], ["Ga", 0.333, 0.9996, 0.0534], ["Ga", 0.1662, 0.1659, 0.0527], ["Ga", 0.334, 0.5001, 0.0528], ["Ga", 0.5, 0.8337, 0.0534], ["Ga", 0.5007, 0.3334, 0.0536], ["Ga", 0.6657, 0.6669, 0.0535], ["Ga", 0.8347, 0.9998, 0.0528], ["Ga", 0.6668, 0.1668, 0.0535], ["Ga", 0.8331, 0.5001, 0.0527], ["Ga", 0.0004, 0.8337, 0.0526], ["Ga", 0.0004, 0.3339, 0.0538], ["N", 0.0, 0.5, 0.0663], ["N", 0.1667, 0.8333, 0.0663], ["N", 0.0, 0.0, 0.0663], ["N", 0.1667, 0.3333, 0.0663], ["N", 0.3333, 0.6667, 0.0663], ["N", 0.3333, 0.1667, 0.0663], ["N", 0.5, 0.5, 0.0663], ["N", 0.6667, 0.8333, 0.0663], ["N", 0.5, 0.0, 0.0663], ["N", 0.6667, 0.3333, 0.0663], ["N", 0.8333, 0.6667, 0.0663], ["N", 0.8333, 0.1667, 0.0663], ["Ga", 0.0, 0.5, 0.1063], ["Ga", 0.1667, 0.8333, 0.1063], ["Ga", 0.0, 0.0, 0.1063], ["Ga", 0.1667, 0.3333, 0.1063], ["Ga", 0.3333, 0.6667, 0.1063], ["Ga", 0.3333, 0.1667, 0.1063], ["Ga", 0.5, 0.5, 0.1063], ["Ga", 0.6667, 0.8333, 0.1063], ["Ga", 0.5, 0.0, 0.1063], ["Ga", 0.6667, 0.3333, 0.1063], ["Ga", 0.8333, 0.6667, 0.1063], ["Ga", 0.8333, 0.1667, 0.1063], ["N", 0.1667, 0.6667, 0.1194], ["N", 0.3333, 1.0, 0.1194], ["N", 0.1667, 0.1667, 0.1194], ["N", 0.3333, 0.5, 0.1194], ["N", 0.5, 0.8333, 0.1194], ["N", 0.5, 0.3333, 0.1194], ["N", 0.6667, 0.6667, 0.1194], ["N", 0.8333, 1.0, 0.1194], ["N", 0.6667, 0.1667, 0.1194], ["N", 0.8333, 0.5, 0.1194], ["N", 0.0, 0.8333, 0.1194], ["N", 1.0, 0.3333, 0.1194], ["Ga", 0.1667, 0.6667, 0.1595], ["Ga", 0.3333, 1.0, 0.1595], ["Ga", 0.1667, 0.1667, 0.1595], ["Ga", 0.3333, 0.5, 0.1595], ["Ga", 0.5, 0.8333, 0.1595], ["Ga", 0.5, 0.3333, 0.1595], ["Ga", 0.6667, 0.6667, 0.1595], ["Ga", 0.8333, 1.0, 0.1595], ["Ga", 0.6667, 0.1667, 0.1595], ["Ga", 0.8333, 0.5, 0.1595], ["Ga", 0.0, 0.8333, 0.1595], ["Ga", 1.0, 0.3333, 0.1595], ["N", 0.0, 0.5, 0.1726], ["N", 0.1667, 0.8333, 0.1726], ["N", 0.0, 0.0, 0.1726], ["N", 0.1667, 0.3333, 0.1726], ["N", 0.3333, 0.6667, 0.1726], ["N", 0.3333, 0.1667, 0.1726], ["N", 0.5, 0.5, 0.1726], ["N", 0.6667, 0.8333, 0.1726], ["N", 0.5, 0.0, 0.1726], ["N", 0.6667, 0.3333, 0.1726], ["N", 0.8333, 0.6667, 0.1726], ["N", 0.8333, 0.1667, 0.1726], ["Ga", 0.0, 0.5, 0.2127], ["Ga", 0.1667, 0.8333, 0.2127], ["Ga", 0.0, 0.0, 0.2127], ["Ga", 0.1667, 0.3333, 0.2127], ["Ga", 0.3333, 0.6667, 0.2127], ["Ga", 0.3333, 0.1667, 0.2127], ["Ga", 0.5, 0.5, 0.2127], ["Ga", 0.6667, 0.8333, 0.2127], ["Ga", 0.5, 0.0, 0.2127], ["Ga", 0.6667, 0.3333, 0.2127], ["Ga", 0.8333, 0.6667, 0.2127], ["Ga", 0.8333, 0.1667, 0.2127], ["N", 0.1667, 0.6667, 0.2258], ["N", 0.3333, 1.0, 0.2258], ["N", 0.1667, 0.1667, 0.2258], ["N", 0.3333, 0.5, 0.2258], ["N", 0.5, 0.8333, 0.2258], ["N", 0.5, 0.3333, 0.2258], ["N", 0.6667, 0.6667, 0.2258], ["N", 0.8333, 1.0, 0.2258], ["N", 0.6667, 0.1667, 0.2258], ["N", 0.8333, 0.5, 0.2258], ["N", 0.0, 0.8333, 0.2258], ["N", 1.0, 0.3333, 0.2258], ["H", 0.3333, 1.0, 0.2467], ["H", 0.1667, 0.1667, 0.2467], ["H", 0.3333, 0.5, 0.2467], ["H", 0.5, 0.8333, 0.2467], ["H", 0.6667, 0.6667, 0.2467], ["H", 0.6667, 0.1667, 0.2467], ["H", 0.8333, 0.5, 0.2467], ["H", 0.0, 0.8333, 0.2467], ["H", 1.0, 0.3333, 0.2467], ["O", 0.4552, 0.1042, 0.8431], ["Si", 0.0919, 0.9098, 0.9418], ["Sr", 0.4581, 0.6539, 0.7423], ["O", 0.4962, 0.5267, 0.7939], ["Si", 0.7078, 0.0738, 0.8564], ["O", 0.4938, 0.0246, 0.9643], ["O", 0.8924, 0.6173, 0.7005], ["O", 0.4415, 0.1543, 0.6628], ["O", 0.5183, 0.2279, 0.7144], ["O", 0.8374, 0.8133, 0.6835], ["O", 0.8923, 0.009, 0.7189], ["O", 0.3496, 0.2585, 0.8307], ["O", 0.5289, 0.4752, 0.9628], ["Si", 0.3935, 0.9426, 0.8531], ["Si", 0.476, 0.397, 0.7752], ["Sr", 0.7382, 0.241, 0.7827], ["Si", 0.0039, 0.333, 0.6229], ["O", 0.0825, 0.8026, 0.767], ["Sr", 0.3107, 0.3393, 0.9292], ["Sr", 0.6741, 0.1793, 0.6472], ["O", 0.7268, 0.1603, 0.8839], ["Sr", 0.7345, 0.9172, 0.8064], ["O", 0.7548, 0.1559, 0.8276], ["O", 0.8213, 0.851, 0.9033], ["O", 0.4771, 0.8, 0.6568], ["O", 0.0304, 0.0224, 0.7622], ["O", 0.0901, 0.2475, 0.8835], ["Si", 0.5169, 0.7698, 0.9449], ["O", 0.2926, 0.547, 0.8219], ["O", 0.2797, 0.2711, 0.6638], ["Si", 0.0852, 0.3821, 0.895], ["Si", 0.3476, 0.0763, 0.9018], ["Si", 0.0408, 0.9032, 0.7832], ["O", 0.6738, 0.3738, 0.6152], ["O", 0.8581, 0.1778, 0.6097], ["O", 0.1406, 0.3301, 0.9627], ["O", 0.4875, 0.1602, 0.9203], ["O", 0.1831, 0.0099, 0.8019], ["O", 0.79, 0.0295, 0.6529], ["Si", 0.4527, 0.2442, 0.8519], ["Si", 0.4364, 0.0945, 0.6951], ["Si", 0.8161, 0.0074, 0.622], ["O", 0.5782, 0.6907, 0.8333], ["O", 0.7907, 0.6921, 0.9647], ["O", 0.5297, 0.0169, 0.6883], ["Si", 0.9351, 0.0893, 0.7497], ["Sr", 0.7288, 0.5904, 0.8249], ["Si", 0.7683, 0.843, 0.711], ["O", 0.6027, 0.3783, 0.8554], ["O", 0.1349, 0.8574, 0.608], ["O", 0.0011, 0.779, 0.9201], ["O", 0.2655, 0.8278, 0.6488], ["Sr", 0.208, 0.691, 0.795], ["O", 0.1672, 0.845, 0.9608], ["O", 0.7205, 0.5605, 0.6572], ["O", 0.3337, 0.9425, 0.8855], ["Sr", 0.136, 0.7352, 0.7202], ["Sr", 0.0606, 0.356, 0.8317], ["O", 0.3702, 0.6859, 0.9619], ["O", 0.8635, 0.1972, 0.9649], ["Si", 0.0235, 0.4042, 0.7549], ["O", 0.8774, 0.381, 0.7424], ["O", 0.8018, 0.0616, 0.7669], ["O", 0.0897, 0.1665, 0.8192], ["O", 0.0211, 0.4522, 0.8753], ["Sr", 0.7809, 0.047, 0.9223], ["O", 0.86, 0.6719, 0.8719], ["Si", 0.496, 0.8537, 0.6891], ["Sr", 0.5817, 0.7555, 0.8795], ["Sr", 0.7823, 0.3986, 0.8893], ["Si", 0.4495, 0.6277, 0.8111], ["O", 0.9987, 0.7476, 0.6551], ["O", 0.8161, 0.6542, 0.6092], ["O", 0.9038, 0.8287, 0.803], ["O", 0.6306, 0.8518, 0.7017], ["O", 0.9781, 0.4536, 0.6107], ["O", 0.6512, 0.8709, 0.9638], ["Sr", 0.278, 0.1915, 0.7313], ["Sr", 0.3405, 0.4954, 0.6428], ["O", 0.7285, 0.5751, 0.9179], ["Sr", 0.0148, 0.1078, 0.6714], ["O", 0.2324, 0.4948, 0.9092], ["O", 0.148, 0.3463, 0.6104], ["O", 0.6786, 0.8865, 0.6078], ["O", 0.5386, 0.5169, 0.6146], ["Si", 0.3146, 0.1658, 0.6471], ["O", 0.6486, 0.3023, 0.9624], ["O", 0.7854, 0.9807, 0.8584], ["O", 0.1729, 0.0112, 0.6517], ["O", 0.9999, 0.4027, 0.7883], ["O", 0.3156, 0.2597, 0.7804], ["O", 0.0242, 0.9848, 0.9594], ["O", 0.4828, 0.975, 0.6151], ["O", 0.1659, 0.5489, 0.7475], ["Si", 0.5016, 0.1667, 0.9538], ["O", 0.3395, 0.6893, 0.6126], ["O", 0.0416, 0.2594, 0.7449], ["O", 0.4627, 0.4299, 0.7435], ["O", 0.498, 0.8429, 0.9184], ["O", 0.5636, 0.6612, 0.931], ["O", 0.3668, 0.1803, 0.964], ["O", 0.2814, 0.9962, 0.7067], ["Si", 0.1398, 0.8583, 0.6402], ["O", 0.276, 0.8224, 0.8361], ["Sr", 0.2228, 0.7044, 0.9228], ["Si", 0.6576, 0.5999, 0.9457], ["Si", 0.854, 0.7249, 0.902], ["Sr", 0.0174, 0.0222, 0.8625], ["O", 0.3656, 0.7529, 0.7075], ["Si", 0.0007, 0.3383, 0.9538], ["Sr", 0.7064, 0.4599, 0.7296], ["O", 0.0185, 0.4873, 0.9631], ["O", 0.7166, 0.7269, 0.734], ["O", 0.9688, 0.3182, 0.9212], ["O", 0.9584, 0.008, 0.6134], ["O", 0.4728, 0.7496, 0.7891], ["O", 0.0045, 0.3171, 0.6549], ["Si", 0.8609, 0.6814, 0.6743], ["Si", 0.3934, 0.8276, 0.6318], ["O", 0.347, 0.1954, 0.6149], ["Si", 0.2278, 0.1722, 0.8079], ["Si", 0.688, 0.5256, 0.6242], ["O", 0.2057, 0.0296, 0.9196], ["O", 0.3583, 0.1978, 0.8813], ["O", 0.5393, 0.9374, 0.8558], ["O", 0.6088, 0.377, 0.7811]]}, "structure_after_r2scan": {"lattice_angstrom": [[9.567, 5.524, 0.0], [-9.567, 5.524, 0.0], [0.0, 0.0, 48.847]], "sites_fractional": [["Ga", 0.997, 0.4987, 0.5743], ["Ga", 0.1623, 0.8355, 0.5727], ["Ga", 0.9965, 0.0, 0.576], ["Ga", 0.1656, 0.3335, 0.5733], ["Ga", 0.3321, 0.6696, 0.5743], ["Ga", 0.3339, 0.1683, 0.5775], ["Ga", 0.5053, 0.5036, 0.5757], ["Ga", 0.6665, 0.8369, 0.572], ["Ga", 0.4963, 0.9956, 0.5764], ["Ga", 0.6678, 0.3398, 0.5764], ["Ga", 0.8345, 0.6702, 0.5727], ["Ga", 0.8348, 0.1698, 0.5706], ["N", 0.164, 0.6668, 0.5616], ["N", 0.3349, 0.0034, 0.5623], ["N", 0.1668, 0.1656, 0.5627], ["N", 0.3364, 0.5025, 0.5628], ["N", 0.4969, 0.8343, 0.5606], ["N", 0.4994, 0.3344, 0.5624], ["N", 0.6649, 0.669, 0.5606], ["N", 0.8353, 0.0037, 0.5595], ["N", 0.6626, 0.168, 0.5635], ["N", 0.8328, 0.5001, 0.5608], ["N", 0.9967, 0.8376, 0.5602], ["N", 0.0015, 0.3356, 0.5594], ["Ga", 0.166, 0.6664, 0.5215], ["Ga", 0.3343, 0.0015, 0.5221], ["Ga", 0.1667, 0.1655, 0.5222], ["Ga", 0.3347, 0.5008, 0.5219], ["Ga", 0.4994, 0.8339, 0.5211], ["Ga", 0.4997, 0.3332, 0.5222], ["Ga", 0.666, 0.6665, 0.521], ["Ga", 0.8345, 0.0002, 0.5204], ["Ga", 0.6647, 0.1669, 0.522], ["Ga", 0.8331, 0.4995, 0.5213], ["Ga", 0.9991, 0.8343, 0.5209], ["Ga", 0.0008, 0.3343, 0.5203], ["N", 0.0, 0.5, 0.5081], ["N", 0.1667, 0.8333, 0.5081], ["N", 0.0, 0.0, 0.5081], ["N", 0.1667, 0.3333, 0.5081], ["N", 0.3333, 0.6667, 0.5081], ["N", 0.3333, 0.1667, 0.5081], ["N", 0.5, 0.5, 0.5081], ["N", 0.6667, 0.8333, 0.5081], ["N", 0.5, 0.0, 0.5081], ["N", 0.6667, 0.3333, 0.5081], ["N", 0.8333, 0.6667, 0.5081], ["N", 0.8333, 0.1667, 0.5081], ["Ga", 0.0, 0.5, 0.4681], ["Ga", 0.1667, 0.8333, 0.4681], ["Ga", 0.0, 0.0, 0.4681], ["Ga", 0.1667, 0.3333, 0.4681], ["Ga", 0.3333, 0.6667, 0.4681], ["Ga", 0.3333, 0.1667, 0.4681], ["Ga", 0.5, 0.5, 0.4681], ["Ga", 0.6667, 0.8333, 0.4681], ["Ga", 0.5, 0.0, 0.4681], ["Ga", 0.6667, 0.3333, 0.4681], ["Ga", 0.8333, 0.6667, 0.4681], ["Ga", 0.8333, 0.1667, 0.4681], ["N", 0.1667, 0.6667, 0.455], ["N", 0.3333, 1.0, 0.455], ["N", 0.1667, 0.1667, 0.455], ["N", 0.3333, 0.5, 0.455], ["N", 0.5, 0.8333, 0.455], ["N", 0.5, 0.3333, 0.455], ["N", 0.6667, 0.6667, 0.455], ["N", 0.8333, 1.0, 0.455], ["N", 0.6667, 0.1667, 0.455], ["N", 0.8333, 0.5, 0.455], ["N", 0.0, 0.8333, 0.455], ["N", 1.0, 0.3333, 0.455], ["Ga", 0.1667, 0.6667, 0.4149], ["Ga", 0.3333, 1.0, 0.4149], ["Ga", 0.1667, 0.1667, 0.4149], ["Ga", 0.3333, 0.5, 0.4149], ["Ga", 0.5, 0.8333, 0.4149], ["Ga", 0.5, 0.3333, 0.4149], ["Ga", 0.6667, 0.6667, 0.4149], ["Ga", 0.8333, 1.0, 0.4149], ["Ga", 0.6667, 0.1667, 0.4149], ["Ga", 0.8333, 0.5, 0.4149], ["Ga", 0.0, 0.8333, 0.4149], ["Ga", 1.0, 0.3333, 0.4149], ["N", 0.0, 0.5, 0.4018], ["N", 0.1667, 0.8333, 0.4018], ["N", 0.0, 0.0, 0.4018], ["N", 0.1667, 0.3333, 0.4018], ["N", 0.3333, 0.6667, 0.4018], ["N", 0.3333, 0.1667, 0.4018], ["N", 0.5, 0.5, 0.4018], ["N", 0.6667, 0.8333, 0.4018], ["N", 0.5, 0.0, 0.4018], ["N", 0.6667, 0.3333, 0.4018], ["N", 0.8333, 0.6667, 0.4018], ["N", 0.8333, 0.1667, 0.4018], ["Ga", 0.0, 0.5, 0.3617], ["Ga", 0.1667, 0.8333, 0.3617], ["Ga", 0.0, 0.0, 0.3617], ["Ga", 0.1667, 0.3333, 0.3617], ["Ga", 0.3333, 0.6667, 0.3617], ["Ga", 0.3333, 0.1667, 0.3617], ["Ga", 0.5, 0.5, 0.3617], ["Ga", 0.6667, 0.8333, 0.3617], ["Ga", 0.5, 0.0, 0.3617], ["Ga", 0.6667, 0.3333, 0.3617], ["Ga", 0.8333, 0.6667, 0.3617], ["Ga", 0.8333, 0.1667, 0.3617], ["N", 0.1667, 0.6667, 0.3486], ["N", 0.3333, 1.0, 0.3486], ["N", 0.1667, 0.1667, 0.3486], ["N", 0.3333, 0.5, 0.3486], ["N", 0.5, 0.8333, 0.3486], ["N", 0.5, 0.3333, 0.3486], ["N", 0.6667, 0.6667, 0.3486], ["N", 0.8333, 1.0, 0.3486], ["N", 0.6667, 0.1667, 0.3486], ["N", 0.8333, 0.5, 0.3486], ["N", 0.0, 0.8333, 0.3486], ["N", 1.0, 0.3333, 0.3486], ["H", 0.3333, 1.0, 0.3277], ["H", 0.1667, 0.1667, 0.3277], ["H", 0.3333, 0.5, 0.3277], ["H", 0.5, 0.8333, 0.3277], ["H", 0.6667, 0.6667, 0.3277], ["H", 0.6667, 0.1667, 0.3277], ["H", 0.8333, 0.5, 0.3277], ["H", 0.0, 0.8333, 0.3277], ["H", 1.0, 0.3333, 0.3277], ["Ga", 0.0028, 0.5007, 0.9998], ["Ga", 0.1687, 0.8337, 0.9991], ["Ga", 0.0034, 0.9955, 0.9971], ["Ga", 0.1658, 0.3312, 0.0009], ["Ga", 0.3389, 0.6669, 0.9994], ["Ga", 0.3366, 0.1662, 0.0012], ["Ga", 0.5044, 0.4948, 0.0007], ["Ga", 0.6672, 0.8357, 0.0003], ["Ga", 0.5005, 0.9991, 0.0012], ["Ga", 0.6681, 0.3303, 0.9995], ["Ga", 0.8289, 0.6683, 0.0002], ["Ga", 0.8348, 0.1659, 0.0018], ["N", 0.1709, 0.6675, 0.0118], ["N", 0.3316, 0.9974, 0.0138], ["N", 0.1667, 0.1637, 0.0121], ["N", 0.3361, 0.4976, 0.0121], ["N", 0.5002, 0.8335, 0.0138], ["N", 0.5036, 0.3312, 0.0145], ["N", 0.6628, 0.6673, 0.0139], ["N", 0.8392, 0.9986, 0.0121], ["N", 0.6691, 0.1654, 0.014], ["N", 0.8343, 0.5011, 0.0116], ["N", 0.0003, 0.8306, 0.0125], ["N", 0.0022, 0.3349, 0.0144], ["Ga", 0.1676, 0.6673, 0.0525], ["Ga", 0.3328, 0.9994, 0.0533], ["Ga", 0.1662, 0.1656, 0.0527], ["Ga", 0.334, 0.4999, 0.0527], ["Ga", 0.5, 0.8335, 0.0533], ["Ga", 0.5007, 0.3331, 0.0536], ["Ga", 0.6659, 0.6669, 0.0534], ["Ga", 0.8347, 0.9995, 0.0526], ["Ga", 0.6668, 0.1667, 0.0534], ["Ga", 0.8332, 0.5, 0.0525], ["Ga", 0.0003, 0.8334, 0.0526], ["Ga", 0.0003, 0.3339, 0.0537], ["N", 0.0, 0.5, 0.0663], ["N", 0.1667, 0.8333, 0.0663], ["N", 0.0, 0.0, 0.0663], ["N", 0.1667, 0.3333, 0.0663], ["N", 0.3333, 0.6667, 0.0663], ["N", 0.3333, 0.1667, 0.0663], ["N", 0.5, 0.5, 0.0663], ["N", 0.6667, 0.8333, 0.0663], ["N", 0.5, 0.0, 0.0663], ["N", 0.6667, 0.3333, 0.0663], ["N", 0.8333, 0.6667, 0.0663], ["N", 0.8333, 0.1667, 0.0663], ["Ga", 0.0, 0.5, 0.1063], ["Ga", 0.1667, 0.8333, 0.1063], ["Ga", 0.0, 0.0, 0.1063], ["Ga", 0.1667, 0.3333, 0.1063], ["Ga", 0.3333, 0.6667, 0.1063], ["Ga", 0.3333, 0.1667, 0.1063], ["Ga", 0.5, 0.5, 0.1063], ["Ga", 0.6667, 0.8333, 0.1063], ["Ga", 0.5, 0.0, 0.1063], ["Ga", 0.6667, 0.3333, 0.1063], ["Ga", 0.8333, 0.6667, 0.1063], ["Ga", 0.8333, 0.1667, 0.1063], ["N", 0.1667, 0.6667, 0.1194], ["N", 0.3333, 1.0, 0.1194], ["N", 0.1667, 0.1667, 0.1194], ["N", 0.3333, 0.5, 0.1194], ["N", 0.5, 0.8333, 0.1194], ["N", 0.5, 0.3333, 0.1194], ["N", 0.6667, 0.6667, 0.1194], ["N", 0.8333, 1.0, 0.1194], ["N", 0.6667, 0.1667, 0.1194], ["N", 0.8333, 0.5, 0.1194], ["N", 0.0, 0.8333, 0.1194], ["N", 1.0, 0.3333, 0.1194], ["Ga", 0.1667, 0.6667, 0.1595], ["Ga", 0.3333, 1.0, 0.1595], ["Ga", 0.1667, 0.1667, 0.1595], ["Ga", 0.3333, 0.5, 0.1595], ["Ga", 0.5, 0.8333, 0.1595], ["Ga", 0.5, 0.3333, 0.1595], ["Ga", 0.6667, 0.6667, 0.1595], ["Ga", 0.8333, 1.0, 0.1595], ["Ga", 0.6667, 0.1667, 0.1595], ["Ga", 0.8333, 0.5, 0.1595], ["Ga", 0.0, 0.8333, 0.1595], ["Ga", 1.0, 0.3333, 0.1595], ["N", 0.0, 0.5, 0.1726], ["N", 0.1667, 0.8333, 0.1726], ["N", 0.0, 0.0, 0.1726], ["N", 0.1667, 0.3333, 0.1726], ["N", 0.3333, 0.6667, 0.1726], ["N", 0.3333, 0.1667, 0.1726], ["N", 0.5, 0.5, 0.1726], ["N", 0.6667, 0.8333, 0.1726], ["N", 0.5, 0.0, 0.1726], ["N", 0.6667, 0.3333, 0.1726], ["N", 0.8333, 0.6667, 0.1726], ["N", 0.8333, 0.1667, 0.1726], ["Ga", 0.0, 0.5, 0.2127], ["Ga", 0.1667, 0.8333, 0.2127], ["Ga", 0.0, 0.0, 0.2127], ["Ga", 0.1667, 0.3333, 0.2127], ["Ga", 0.3333, 0.6667, 0.2127], ["Ga", 0.3333, 0.1667, 0.2127], ["Ga", 0.5, 0.5, 0.2127], ["Ga", 0.6667, 0.8333, 0.2127], ["Ga", 0.5, 0.0, 0.2127], ["Ga", 0.6667, 0.3333, 0.2127], ["Ga", 0.8333, 0.6667, 0.2127], ["Ga", 0.8333, 0.1667, 0.2127], ["N", 0.1667, 0.6667, 0.2258], ["N", 0.3333, 1.0, 0.2258], ["N", 0.1667, 0.1667, 0.2258], ["N", 0.3333, 0.5, 0.2258], ["N", 0.5, 0.8333, 0.2258], ["N", 0.5, 0.3333, 0.2258], ["N", 0.6667, 0.6667, 0.2258], ["N", 0.8333, 1.0, 0.2258], ["N", 0.6667, 0.1667, 0.2258], ["N", 0.8333, 0.5, 0.2258], ["N", 0.0, 0.8333, 0.2258], ["N", 1.0, 0.3333, 0.2258], ["H", 0.3333, 1.0, 0.2467], ["H", 0.1667, 0.1667, 0.2467], ["H", 0.3333, 0.5, 0.2467], ["H", 0.5, 0.8333, 0.2467], ["H", 0.6667, 0.6667, 0.2467], ["H", 0.6667, 0.1667, 0.2467], ["H", 0.8333, 0.5, 0.2467], ["H", 0.0, 0.8333, 0.2467], ["H", 1.0, 0.3333, 0.2467], ["O", 0.4489, 0.0944, 0.8427], ["Si", 0.089, 0.9013, 0.9417], ["Sr", 0.4521, 0.64, 0.742], ["O", 0.4897, 0.5126, 0.7937], ["Si", 0.7071, 0.0675, 0.8559], ["O", 0.4932, 0.0199, 0.9642], ["O", 0.8896, 0.6056, 0.6999], ["O", 0.4381, 0.1469, 0.6627], ["O", 0.5167, 0.218, 0.7143], ["O", 0.8354, 0.8037, 0.683], ["O", 0.8899, 0.9979, 0.7186], ["O", 0.3318, 0.2397, 0.8317], ["O", 0.53, 0.4725, 0.9633], ["Si", 0.3918, 0.9341, 0.853], ["Si", 0.4727, 0.3842, 0.775], ["Sr", 0.7388, 0.2317, 0.7816], ["Si", 0.0023, 0.3313, 0.6231], ["O", 0.0804, 0.7891, 0.7661], ["Sr", 0.3165, 0.3418, 0.9292], ["Sr", 0.6773, 0.179, 0.6479], ["O", 0.7259, 0.1544, 0.8834], ["Sr", 0.7352, 0.9083, 0.8062], ["O", 0.7534, 0.1498, 0.8271], ["O", 0.8178, 0.8412, 0.9026], ["O", 0.4756, 0.7934, 0.6563], ["O", 0.0288, 0.0091, 0.7614], ["O", 0.0909, 0.2457, 0.8808], ["Si", 0.5146, 0.7604, 0.9444], ["O", 0.291, 0.5376, 0.8217], ["O", 0.2781, 0.2664, 0.6633], ["Si", 0.0848, 0.3762, 0.8942], ["Si", 0.346, 0.068, 0.9019], ["Si", 0.0363, 0.888, 0.7824], ["O", 0.6726, 0.3699, 0.6148], ["O", 0.8574, 0.1755, 0.6098], ["O", 0.1422, 0.3257, 0.9628], ["O", 0.4869, 0.1531, 0.9202], ["O", 0.1768, 0.994, 0.8015], ["O", 0.7898, 0.026, 0.653], ["Si", 0.4432, 0.2324, 0.8517], ["Si", 0.4338, 0.0852, 0.6948], ["Si", 0.8159, 0.0049, 0.6221], ["O", 0.5774, 0.6808, 0.8325], ["O", 0.7914, 0.6877, 0.9644], ["O", 0.528, 0.0087, 0.6879], ["Si", 0.9342, 0.0774, 0.7494], ["Sr", 0.7239, 0.5769, 0.8236], ["Si", 0.7658, 0.8327, 0.7104], ["O", 0.5923, 0.3688, 0.8545], ["O", 0.1324, 0.8501, 0.6081], ["O", 0.9986, 0.7718, 0.9198], ["O", 0.2653, 0.8243, 0.6489], ["Sr", 0.2086, 0.6813, 0.7947], ["O", 0.1629, 0.8355, 0.9608], ["O", 0.7182, 0.5528, 0.6569], ["O", 0.3338, 0.9351, 0.8855], ["Sr", 0.1333, 0.7201, 0.7194], ["Sr", 0.0591, 0.3446, 0.8315], ["O", 0.3685, 0.6782, 0.9616], ["O", 0.8638, 0.1911, 0.9647], ["Si", 0.0251, 0.3931, 0.7543], ["O", 0.8806, 0.3724, 0.7415], ["O", 0.8011, 0.0507, 0.7665], ["O", 0.0782, 0.15, 0.8169], ["O", 0.018, 0.4471, 0.8753], ["Sr", 0.7744, 0.0397, 0.9221], ["O", 0.8557, 0.6586, 0.8718], ["Si", 0.4951, 0.8458, 0.6886], ["Sr", 0.5815, 0.7491, 0.8785], ["Sr", 0.7783, 0.393, 0.8874], ["Si", 0.4473, 0.6172, 0.8107], ["O", 0.9972, 0.7385, 0.6549], ["O", 0.8131, 0.6513, 0.6091], ["O", 0.8973, 0.8121, 0.8014], ["O", 0.6305, 0.8445, 0.7008], ["O", 0.9775, 0.452, 0.6107], ["O", 0.6489, 0.8608, 0.9633], ["Sr", 0.2745, 0.1782, 0.7312], ["Sr", 0.3417, 0.4933, 0.643], ["O", 0.727, 0.5669, 0.9179], ["Sr", 0.0138, 0.1067, 0.6718], ["O", 0.2322, 0.4886, 0.9085], ["O", 0.1468, 0.3447, 0.6107], ["O", 0.6788, 0.8837, 0.6078], ["O", 0.5364, 0.5124, 0.6144], ["Si", 0.312, 0.1595, 0.647], ["O", 0.6476, 0.2978, 0.9622], ["O", 0.7841, 0.9739, 0.8579], ["O", 0.1696, 0.0052, 0.6516], ["O", 0.9998, 0.3917, 0.7876], ["O", 0.3153, 0.2438, 0.7805], ["O", 0.0229, 0.9782, 0.9592], ["O", 0.4819, 0.9715, 0.615], ["O", 0.1692, 0.5361, 0.747], ["Si", 0.5009, 0.162, 0.9537], ["O", 0.3381, 0.6861, 0.6123], ["O", 0.0417, 0.2472, 0.7445], ["O", 0.4584, 0.4163, 0.7433], ["O", 0.4965, 0.8348, 0.918], ["O", 0.5596, 0.6506, 0.9304], ["O", 0.3666, 0.1764, 0.9638], ["O", 0.2792, 0.9852, 0.7064], ["Si", 0.1381, 0.8524, 0.6403], ["O", 0.2748, 0.8117, 0.8363], ["Sr", 0.2214, 0.6978, 0.9221], ["Si", 0.6578, 0.5947, 0.9455], ["Si", 0.8515, 0.7157, 0.9016], ["Sr", 0.0167, 0.0176, 0.8624], ["O", 0.3649, 0.7431, 0.7069], ["Si", 0.0016, 0.331, 0.9533], ["Sr", 0.7053, 0.4521, 0.7296], ["O", 0.0173, 0.4799, 0.9623], ["O", 0.7124, 0.7148, 0.7331], ["O", 0.9724, 0.3053, 0.9208], ["O", 0.9584, 0.0065, 0.6132], ["O", 0.4701, 0.7379, 0.7885], ["O", 0.9992, 0.3138, 0.6551], ["Si", 0.8594, 0.6724, 0.674], ["Si", 0.3925, 0.8239, 0.6317], ["O", 0.345, 0.1891, 0.6148], ["Si", 0.2191, 0.1559, 0.8073], ["Si", 0.6858, 0.5209, 0.624], ["O", 0.205, 0.02, 0.9199], ["O", 0.3544, 0.1885, 0.8815], ["O", 0.5389, 0.9312, 0.8553], ["O", 0.6085, 0.3691, 0.781]]}, "definitions": "The barrier for holes is the channel's valence edge less the insulator's, and that for electrons is the insulator's conduction edge less the channel's. By our own rule, the glass's valence edge passes over one filled level for every 20 anions, which in oxides usually puts it 0.2 to 0.7 eV under the highest, and with nitrogen can put it further. Its conduction edge passes over up to as many empty levels that are spread over fewer than ten atoms.", "run_times": ["r²SCAN and HSE06 on the channel's crystal (4 atoms): 11 s on 16 vCPUs (Intel Xeon).", "melt, quench and vibrations of the glass with PET-MAD, 6 runs (112 atoms): 1,061 to 1,990 s each on 4 vCPUs (AMD EPYC, Intel Xeon).", "r²SCAN relaxation of the glass in the DFT code, 6 runs (112 atoms): 178 to 519 s each on 16 vCPUs (AMD EPYC, Intel Xeon).", "levels of the glass in the DFT code, once with HSE06 and twice with dielectric-dependent PBE0, 6 runs (112 atoms): 252 to 807 s each on 16 vCPUs (AMD EPYC).", "melt and quench of the insulator on the channel with PET-MAD, 10 runs (294 atoms): 1,393 to 2,003 s each on 16 vCPUs (AMD EPYC).", "r²SCAN relaxation of the stack in the DFT code, 10 runs (384 atoms): 543 to 762 s each on 16 vCPUs (AMD EPYC, Intel Xeon)."]}